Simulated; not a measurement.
{"material": "amorphous SiO₂/largely crystalline HfO₂ with an oxide layer of 75% V and 25% Lu", "family": "dipole layers between amorphous silica and largely crystalline hafnia", "design": {"dopant": "Lu", "codopant": "V", "share": 75}, "added_cations_1e14_per_cm2": {"Lu": 1.81, "V": 5.44}, "method": "Learned potentials made this structure. NEP89 quenched the two films, and PET-MAD relaxed them, and then, with every mass set to 25 u, melted the middle of the stack at 5000 K, held it at 3200 K for 4.5 ps, cooled it to 1400 K in 9 ps and then to 100 K, and relaxed it. r²SCAN at 500 eV (PAW, Γ point, dipole correction) then relaxed it for up to 12 steps, towards 0.12 eV/Å. Atoms tagged 0 stayed where the potentials put them, and those tagged 2 moved as one body. The undoped stacks' and crystalline oxides' values were calculated beforehand in the DFT code, with the same PAW files. A threshold shift is the vacuum step of a blank, which is the same stack with a layer of HfO₂, less this stack's.", "check_against_measurements": "This method missed its check: for six elements, differences between mean shifts were 0.32 V off, where 0.25 was allowed and predicting no change gives 0.44. That supports a large change's direction, and not its size. The other quantities are unchecked. No measured shift was compared for Lu. No measured shift was compared for V.", "limits": "There is no silicon channel, gate metal or fixed charge, and the layer was put at the interface by hand. The potentials have no explicit long-range electrostatics. PET-MAD's energies favour large dipoles more than r²SCAN's do, so it probably exaggerates differences between layers. The slab's free faces can set its gap. The melt's height is fixed by an assumed volume for each oxide, which the added thickness mostly repeats.", "note": "This is one small glass. Its step scatters from glass to glass by 0.6 to 1.2 V, depending on the layer, so only the mean of many is a prediction. A state's shares are as the DFT code divides it among the atoms, and another division would give other shares.", "zero_of_the_shifts": "The blank only adds HfO₂ to HfO₂, which should shift nothing, yet its vacuum step lies 0.26 ± 0.05 V from that of the stack with no layer, for an unknown cause. So the zero of these shifts is unsure by about that much, and those from the blank were mostly more negative than the measured ones. This layer's mean shift is negative from the blank and positive from the stack with no layer, so the calculation doesn't show which way it moves a threshold.", "threshold_shift_of_all_cells_V": {"mean": -0.112, "standard_error": 0.066, "cells": 127, "mean_from_the_stack_with_no_layer": 0.15}, "r2SCAN": {"vacuum_step_hafnia_less_silica_eV": -1.246, "slab_gap_eV": 1.898, "highest_filled_state_shares": {"O": 0.96, "Si": 0.0, "Hf": 0.04, "V": 0.0, "Lu": 0.0}, "lowest_empty_state_shares": {"O": 0.27, "Si": 0.0, "Hf": 0.02, "V": 0.71, "Lu": 0.0}, "threshold_shift_V": 0.449, "largest_force_left_eV_per_angstrom": 0.548, "dopants": {"Lu": {"effective_coordination_number": 4.97, "oxygen_bond_angstrom": 2.197, "share_of_its_oxygens_on_Si": 0.27, "share_of_its_oxygens_on_Hf": 0.55}, "V": {"effective_coordination_number": 3.86, "oxygen_bond_angstrom": 1.713, "share_of_its_oxygens_on_Si": 0.09, "share_of_its_oxygens_on_Hf": 0.59}}, "Si_O_Si_bridges": 43, "oxygens_on_one_Si": 10, "O_O_bonds": 0}, "structure_from_the_learned_potentials": {"cell_angstrom": [10.5, 10.5, 30.0], "elements": "O Si O O Si O O O Si O O O Si Si O O Si O O Si Si Si O O O O O O O Si Si O O Si O Si Si O Si O O O O O O O Si O O Si O Si O Si O Si O O O Si O O O Si O O Si Si O O O O O O Hf O O Hf O Hf O Hf O O Hf O O O O O O Hf O O Hf Hf O O Hf O Hf O O O O O O Hf Hf Hf O Hf O Hf Hf O Hf O O O O Hf O O O Hf Hf O O Hf O O O Hf O O Hf O O O Hf O O O O O O O O O O O O O O O O V O Lu V O V O V Lu O O V V", "tags": "11101001111001111000000001101101110011010000100011111010011010010000101122212222121121212211212111112211211111222112112211221221122212111222122111111111111111111111111111", "positions_angstrom": [[8.547, 7.356, 12.717], [9.038, 8.867, 12.262], [5.885, 6.04, 9.346], [5.727, 4.44, 7.468], [1.477, 8.382, 11.957], [9.86, 3.636, 6.068], [4.069, 10.345, 7.807], [7.16, 7.838, 10.409], [2.104, 0.78, 11.044], [6.93, 3.72, 9.709], [5.308, 7.187, 12.256], [3.89, 1.062, 5.464], [5.192, 7.603, 6.252], [6.761, 0.375, 12.355], [0.777, 4.77, 10.018], [3.143, 5.911, 9.411], [1.532, 6.122, 9.533], [2.062, 2.992, 5.817], [9.553, 6.292, 6.226], [6.739, 4.906, 8.625], [4.602, 10.347, 6.261], [10.162, 10.208, 6.694], [0.714, 2.523, 8.004], [4.682, 3.587, 5.38], [3.867, 2.398, 7.723], [5.48, 7.526, 15.055], [2.172, 9.684, 11.352], [0.279, 1.008, 5.897], [7.301, 1.483, 11.272], [8.323, 8.521, 9.507], [3.622, 2.554, 6.103], [1.308, 7.257, 10.749], [5.791, 1.168, 13.374], [5.724, 8.236, 11.109], [6.201, 0.14, 6.429], [4.479, 6.776, 9.096], [8.535, 5.719, 12.634], [0.694, 1.137, 10.341], [4.22, 1.172, 8.749], [3.214, 1.067, 9.934], [7.399, 4.626, 5.492], [4.439, 8.884, 5.554], [8.222, 4.952, 7.939], [5.248, 6.187, 5.457], [5.736, 1.406, 9.225], [1.017, 6.368, 7.933], [5.783, 4.693, 5.875], [9.318, 7.638, 8.562], [8.054, 9.991, 12.92], [10.054, 3.951, 10.727], [0.938, 9.524, 15.252], [1.564, 8.122, 14.832], [0.086, 8.846, 12.689], [8.778, 4.847, 6.392], [5.821, 9.756, 11.619], [7.301, 9.563, 6.932], [8.658, 9.953, 6.153], [7.084, 5.221, 13.086], [8.989, 5.117, 11.202], [10.303, 7.266, 7.317], [5.053, 2.908, 11.281], [10.142, 0.188, 8.248], [4.367, 7.405, 7.622], [6.282, 2.412, 10.38], [7.586, 9.566, 8.534], [0.325, 8.695, 6.664], [10.347, 1.604, 9.015], [0.586, 2.57, 6.389], [9.444, 2.791, 9.728], [6.732, 8.081, 6.529], [9.203, 9.193, 10.673], [4.534, 8.099, 10.029], [8.778, 9.393, 22.606], [5.279, 6.67, 22.805], [1.78, 8.145, 24.191], [1.254, 2.221, 16.811], [3.521, 1.749, 24.614], [0.025, 0.308, 23.084], [5.272, 4.141, 22.608], [0.026, 5.557, 23.091], [0.441, 8.076, 20.236], [5.281, 8.144, 24.195], [3.512, 10.243, 16.868], [1.616, 1.457, 19.639], [7.027, 0.306, 23.092], [7.174, 5.165, 16.119], [7.024, 1.746, 24.62], [10.446, 0.163, 20.999], [0.029, 9.44, 24.558], [1.777, 6.67, 22.803], [3.424, 5.452, 20.93], [8.914, 0.833, 19.989], [1.775, 1.421, 22.799], [9.729, 2.862, 20.172], [8.773, 2.893, 24.196], [5.26, 4.471, 20.368], [3.558, 0.276, 21.007], [8.427, 4.172, 18.438], [3.227, 8.394, 17.941], [4.343, 4.355, 13.643], [1.773, 2.892, 24.192], [7.032, 9.44, 24.568], [3.893, 2.312, 17.332], [6.462, 2.665, 16.986], [3.528, 7.0, 24.614], [5.975, 10.3, 16.078], [1.475, 3.742, 14.588], [1.915, 3.094, 20.567], [1.791, 9.992, 20.357], [4.259, 2.447, 13.005], [0.025, 1.746, 24.616], [3.526, 5.557, 23.09], [8.778, 6.671, 22.804], [5.304, 1.274, 20.481], [10.312, 3.187, 18.093], [8.776, 1.423, 22.802], [1.532, 5.852, 16.637], [9.469, 5.157, 13.883], [3.531, 9.443, 24.566], [0.03, 6.998, 24.619], [9.518, 1.311, 18.046], [8.777, 4.727, 20.458], [5.284, 9.391, 22.61], [5.277, 1.419, 22.806], [6.438, 2.884, 20.144], [8.78, 8.144, 24.192], [7.026, 5.556, 23.093], [1.375, 4.178, 19.011], [3.888, 2.884, 20.482], [3.526, 0.307, 23.089], [7.016, 4.189, 24.569], [1.783, 9.392, 22.605], [5.226, 8.159, 17.674], [5.273, 2.894, 24.194], [10.223, 7.352, 17.561], [7.121, 0.464, 20.895], [1.864, 6.553, 20.292], [8.767, 4.143, 22.611], [7.03, 6.996, 24.62], [1.773, 4.141, 22.609], [5.424, 5.95, 13.723], [0.018, 4.188, 24.565], [3.522, 4.192, 24.566], [2.301, 6.575, 18.34], [6.955, 5.377, 21.008], [0.138, 5.458, 20.978], [2.637, 7.645, 16.047], [7.759, 8.078, 16.335], [2.559, 1.643, 12.323], [3.44, 1.957, 14.927], [1.59, 9.607, 18.345], [5.57, 4.889, 18.425], [3.04, 4.598, 16.334], [10.347, 4.745, 16.725], [3.019, 8.262, 20.017], [8.662, 6.662, 19.602], [2.251, 7.906, 13.345], [9.622, 7.921, 19.077], [8.892, 9.468, 19.02], [9.02, 6.317, 15.881], [10.461, 3.553, 13.891], [0.549, 6.844, 15.1], [6.846, 4.169, 17.471], [9.728, 2.372, 14.693], [2.741, 2.905, 16.093], [0.551, 0.198, 16.893], [0.025, 3.282, 12.134], [5.295, 0.436, 18.648], [4.798, 0.786, 17.079], [6.152, 8.526, 16.257]]}, "structure_after_r2SCAN": {"cell_angstrom": [10.5, 10.5, 30.0], "elements": "O Si O O Si O O O Si O O O Si Si O O Si O O Si Si Si O O O O O O O Si Si O O Si O Si Si O Si O O O O O O O Si O O Si O Si O Si O Si O O O Si O O O Si O O Si Si O O O O O O Hf O O Hf O Hf O Hf O O Hf O O O O O O Hf O O Hf Hf O O Hf O Hf O O O O O O Hf Hf Hf O Hf O Hf Hf O Hf O O O O Hf O O O Hf Hf O O Hf O O O Hf O O Hf O O O Hf O O O O O O O O O O O O O O O O V O Lu V O V O V Lu O O V V", "tags": "11101001111001111000000001101101110011010000100011111010011010010000101122212222121121212211212111112211211111222112112211221221122212111222122111111111111111111111111111", "positions_angstrom": [[8.6, 7.284, 12.685], [9.093, 8.802, 12.259], [5.898, 6.057, 9.334], [5.727, 4.44, 7.468], [1.495, 8.317, 11.919], [9.86, 3.636, 6.068], [4.069, 10.345, 7.807], [7.173, 7.855, 10.408], [2.114, 0.763, 11.058], [6.884, 3.735, 9.742], [5.324, 7.226, 12.241], [3.89, 1.062, 5.464], [5.192, 7.603, 6.252], [6.826, 0.35, 12.357], [0.797, 4.747, 9.953], [3.158, 5.895, 9.418], [1.543, 6.113, 9.498], [2.062, 2.992, 5.817], [9.553, 6.292, 6.226], [6.739, 4.906, 8.625], [4.602, 10.347, 6.261], [10.162, 10.208, 6.694], [0.714, 2.523, 8.004], [4.682, 3.587, 5.38], [3.867, 2.398, 7.723], [6.129, 7.072, 15.031], [2.171, 9.67, 11.394], [0.279, 1.008, 5.897], [7.337, 1.479, 11.276], [8.341, 8.53, 9.506], [3.622, 2.554, 6.103], [1.274, 7.266, 10.66], [5.898, 1.113, 13.43], [5.736, 8.268, 11.086], [6.201, 0.14, 6.429], [4.479, 6.776, 9.096], [8.585, 5.661, 12.627], [0.709, 1.138, 10.336], [4.22, 1.172, 8.749], [3.224, 1.052, 9.947], [7.399, 4.626, 5.492], [4.439, 8.884, 5.554], [8.222, 4.952, 7.939], [5.248, 6.187, 5.457], [5.725, 1.425, 9.254], [1.017, 6.368, 7.933], [5.783, 4.693, 5.875], [9.318, 7.638, 8.562], [8.1, 9.93, 12.893], [10.061, 3.949, 10.631], [1.407, 8.958, 15.375], [1.942, 7.607, 14.751], [0.137, 8.765, 12.72], [8.778, 4.847, 6.392], [5.839, 9.787, 11.593], [7.301, 9.563, 6.932], [8.658, 9.953, 6.153], [7.125, 5.119, 13.0], [9.03, 5.097, 11.173], [10.303, 7.266, 7.317], [5.069, 2.851, 11.397], [10.142, 0.188, 8.248], [4.367, 7.405, 7.622], [6.277, 2.407, 10.427], [7.586, 9.566, 8.534], [0.325, 8.695, 6.664], [10.347, 1.604, 9.015], [0.586, 2.57, 6.389], [9.409, 2.782, 9.68], [6.732, 8.081, 6.529], [9.257, 9.152, 10.673], [4.536, 8.107, 10.021], [9.483, 8.688, 22.592], [5.983, 5.965, 22.791], [2.484, 7.439, 24.177], [1.721, 1.358, 16.92], [4.225, 1.044, 24.601], [0.73, -0.397, 23.071], [5.976, 3.436, 22.595], [0.73, 4.852, 23.078], [1.172, 7.316, 20.09], [5.985, 7.438, 24.182], [4.633, 9.397, 16.694], [2.321, 0.724, 19.655], [7.731, -0.399, 23.078], [7.978, 4.142, 16.276], [7.729, 1.041, 24.606], [11.192, -0.552, 20.999], [0.733, 8.734, 24.544], [2.481, 5.965, 22.789], [4.121, 4.765, 20.849], [9.623, 0.278, 20.15], [2.48, 0.715, 22.785], [10.56, 2.234, 20.296], [9.477, 2.188, 24.182], [5.939, 3.724, 20.369], [4.252, -0.515, 20.978], [9.125, 3.37, 18.525], [3.763, 7.643, 17.708], [4.436, 4.207, 13.848], [2.478, 2.187, 24.178], [7.736, 8.735, 24.554], [4.599, 1.32, 17.529], [7.062, 1.647, 17.095], [4.233, 6.295, 24.601], [7.115, 9.558, 16.268], [1.646, 3.894, 14.386], [2.617, 2.286, 20.69], [2.519, 9.21, 20.29], [4.298, 2.311, 13.119], [0.73, 1.04, 24.602], [4.231, 4.852, 23.076], [9.482, 5.965, 22.79], [5.994, 0.513, 20.497], [11.092, 2.549, 18.188], [9.48, 0.718, 22.789], [2.3, 5.009, 16.01], [9.55, 5.01, 13.824], [4.235, 8.737, 24.552], [0.734, 6.292, 24.605], [10.049, 0.794, 18.213], [9.485, 4.094, 20.456], [5.988, 8.686, 22.596], [5.981, 0.714, 22.792], [7.102, 2.122, 20.05], [9.484, 7.439, 24.179], [7.73, 4.85, 23.079], [2.172, 3.514, 19.197], [4.6, 2.122, 20.614], [4.23, -0.399, 23.075], [7.721, 3.483, 24.556], [2.487, 8.686, 22.591], [5.783, 7.264, 17.708], [5.977, 2.189, 24.18], [10.773, 7.232, 17.478], [7.823, -0.22, 20.952], [2.531, 5.603, 19.909], [9.472, 3.438, 22.598], [7.735, 6.291, 24.606], [2.478, 3.436, 22.595], [5.459, 5.868, 13.579], [0.723, 3.483, 24.552], [4.226, 3.486, 24.553], [2.825, 5.816, 17.915], [7.641, 4.648, 20.988], [0.802, 4.841, 20.954], [3.23, 6.958, 15.633], [8.288, 7.145, 16.639], [2.567, 1.621, 12.354], [3.683, 1.332, 14.941], [2.387, 9.042, 18.216], [6.256, 4.051, 18.391], [3.577, 3.534, 16.442], [11.14, 4.264, 16.951], [3.635, 7.412, 19.745], [9.353, 5.936, 19.406], [2.336, 7.616, 13.155], [10.248, 7.339, 19.081], [9.658, 8.968, 19.052], [9.635, 5.61, 16.108], [10.633, 3.484, 13.714], [0.929, 6.346, 15.072], [7.526, 3.198, 17.579], [9.964, 2.331, 14.581], [3.377, 1.854, 16.463], [0.732, -0.756, 17.142], [0.083, 3.22, 11.99], [6.141, -0.478, 18.746], [5.841, -0.019, 17.166], [6.783, 7.806, 16.43]]}, "run_times": ["melt and quench of 2 cells with the learned potential PET-MAD, 64 runs (170 atoms): 2,165 to 5,495 s each on 4 vCPUs (AMD EPYC, Intel Xeon).", "r²SCAN relaxation, 128 runs (170 atoms): 115 to 897 s each on 16 vCPUs (AMD EPYC, Intel Xeon).", "HSE06 single point, 4 runs (170 atoms): 672 to 1,406 s each on 16 vCPUs (AMD EPYC, Intel Xeon)."]}